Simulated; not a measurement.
{"formula": "Ag2BeGeO4", "space_group": "I-4", "property": "lattice thermal conductivity", "of": {"temperature_K": 300}, "method": {"name": "the phonons' Boltzmann equation with three-phonon, four-phonon and isotope scattering, and wave-like tunnelling between branches, on forces from r²SCAN", "program": "The DFT code, phono3py 4.13 and FourPhonon 1.3, with our own scripts for the force constants", "known_error": "In our test of r²SCAN near 300 K on 7 crystals with such strongly damped phonons, it was typically a factor of 1.4 from the measured value, and mostly too low."}, "notes": ["The crystal is taken as perfectly ordered, and any mixing of its elements on one kind of site, as in a solid solution, would usually lower the conductivity, and greatly if their masses differ widely.", "The conductivity is a mean over directions, for the perfect lattice as it is at 0 K, whether or not that survives to this temperature.", "The force constants were fitted to the forces in 178 randomly displaced supercells, with Born charges found by perturbation theory with r²SCAN.", "The strongest bonds set the cubic forces' share, which says little of a loosely held atom.", "The carriers' medians are weighted by the heat that each mode carries, and that of the free path needn't be the product of the other two. These medians follow whichever modes still carry the heat, so more scattering can raise them.", "Branches are counted from the lowest at each wavevector.", "The phonons' mesh has 1,134 wavevectors, and a listed mode's share of the heat is that of all its equivalent wavevectors together. The modes nearest Γ also stand for the longer waves that the mesh misses, so their shares, and those of the lowest frequencies, depend on the mesh. The four-phonon rates are sampled at random, so the lifetime and share of a mode that is scattered mostly that way can be far off.", "Tunnelling between branches is in the conductivity, and is left out of the shares of the heat and of the medians.", "The grains' walls are taken to scatter every phonon. The values by axis within one grain have the bulk crystal's tunnelling.", "An element's sites are numbered in the order in which the structure lists them.", "Wavevectors q are in the reciprocal axes of the conventional cell.", "The remaining notes are on the crystal's structure and ground state.", "r²SCAN puts Cu's and Ag's filled d levels too high, so such a compound's gap is typically 0.8 to 1.5 eV too narrow, and can close."], "caution": "Some of these results are doubtful; see the notes after them.", "structure": {"cell": {"a": 4.955, "c": 7.67}, "sites": [["Ag", "2a", 0, 0, 0], ["Ag", "2c", 0, 0.5, 0.25], ["Be", "2b", 0, 0, 0.5], ["Ge", "2d", 0, 0.5, 0.75], ["O", "8g", 0.134, 0.2408, 0.6194]], "relaxed_in": "r²SCAN", "starting_structure": "a calculated one from the Alexandria database"}, "values": {"conductivity_W_per_m_K": 1.7, "conductivity_by_axis_W_per_m_K": {"a": 1.9, "b": 1.9, "c": 1.3}, "isotopically_pure_conductivity_W_per_m_K": 1.7, "conductivity_in_100_nm_grains_W_per_m_K": 1.5, "conductivity_by_axis_within_one_100_nm_grain_W_per_m_K": {"a": 1.7, "b": 1.7, "c": 1.1}, "frequency_below_which_heat_is_carried_in_100_nm_grains_cm-1": {"50%": 67, "90%": 328}, "percent_of_heat_by_the_lowest_three_branches_in_100_nm_grains": 51, "lattice_thermal_diffusivity_mm2_per_s": 0.66, "isochoric_heat_capacity_MJ_per_m3_K": 2.64, "heat_carriers": {"median_free_path_nm": 4.0, "median_speed_km_per_s": 1.8, "median_lifetime_ps": 3.6, "percent_of_heat_capacity_that_carries_half_the_heat": 2.8}, "frequency_below_which_heat_is_carried_cm-1": {"50%": 53, "90%": 314}, "percent_of_heat_by_frequency_cm-1": {"0 to 50": 48, "50 to 100": 18, "100 to 150": 6, "150 to 200": 11, "200 to 250": 2, "250 to 300": 4, "300 to 350": 5, "350 to 400": 3, "over 400": 4}, "percent_of_heat_by_branch": {"1": 17, "2": 20, "3": 20, "4": 2, "5": 3, "6": 4, "7 to 24": 34}, "modes_that_carry_the_most_heat": [{"branch": 3, "at": "q = (0, 0, 1/7)", "equivalent_wavevectors": 2, "frequency_cm-1": 29, "speed_km_per_s": 4.3, "lifetime_ps": 35, "percent_of_heat": 5.3}, {"branch": 3, "at": "q = (1/9, 0, 0)", "equivalent_wavevectors": 4, "frequency_cm-1": 40, "speed_km_per_s": 5.0, "lifetime_ps": 9.5, "percent_of_heat": 5.1}, {"branch": 3, "at": "q = (1/9, 0, 1/7)", "equivalent_wavevectors": 8, "frequency_cm-1": 46, "speed_km_per_s": 4.1, "lifetime_ps": 7.8, "percent_of_heat": 4.3}, {"branch": 2, "at": "q = (1/9, 0, 0)", "equivalent_wavevectors": 4, "frequency_cm-1": 18, "speed_km_per_s": 2.3, "lifetime_ps": 26, "percent_of_heat": 2.8}, {"branch": 1, "at": "q = (1/9, 0, 1/7)", "equivalent_wavevectors": 8, "frequency_cm-1": 19, "speed_km_per_s": 1.8, "lifetime_ps": 23, "percent_of_heat": 2.4}, {"branch": 2, "at": "q = (1/9, 0, 1/7)", "equivalent_wavevectors": 8, "frequency_cm-1": 23, "speed_km_per_s": 2.2, "lifetime_ps": 10, "percent_of_heat": 1.7}, {"branch": 1, "at": "q = (1/9, 0, 0)", "equivalent_wavevectors": 4, "frequency_cm-1": 13, "speed_km_per_s": 2.1, "lifetime_ps": 16, "percent_of_heat": 1.5}, {"branch": 2, "at": "q = (1/9, 1/9, 1/7)", "equivalent_wavevectors": 8, "frequency_cm-1": 29, "speed_km_per_s": 2.3, "lifetime_ps": 8.2, "percent_of_heat": 1.3}], "heat_capacity_weighted_anharmonic_linewidth_percent_of_frequency": 4.2, "cubic_forces_at_classical_thermal_displacements_percent_of_harmonic": 18, "four_phonon_percent_of_heat_carrying_phonons_scattering": 32, "tunnelling_percent_of_conductivity": 16}, "ground_state": {"method": "r²SCAN", "program": "dft", "energy_above_hull_meV_per_atom": 19, "magnetic_order": "none"}, "notes_on_the_results": {"notes": ["The conductivity would be 57% higher without four-phonon scattering, and unchanged in the relaxation-time approximation.", "Our own correction for the longest sound waves, which phono3py's mesh samples poorly, gives 9% of the conductivity.", "Tunnelling isn't calculated again for the mean values without four-phonon scattering, with one isotope of each element and in grains, but is held at 0.27 W/(m K).", "By the fitted force constants, the lowest optical mode at Γ is 65 cm⁻¹, moving the atoms mostly perpendicular to c, with 88% of its kinetic energy on Ag (46% on Ag1 and 42% on Ag2) and 11% on O; and the lowest mode of the waves that double the cell, at q = (1/2, 0, 1/2), is 43 cm⁻¹, with 74% of its kinetic energy on Ag (37% on Ag1 and 37% on Ag2), 13% on O and 12% on Ge.", "At 300 K its phonons are strongly damped. Heat then also shifts their frequencies, which is left out, and can change the value by a third or more.", "A separate calculation of its harmonic spectrum, by frozen waves, found no imaginary mode at its own wavevectors."]}, "run_times": {"this_property": ["Drawing of randomly displaced supercells: 1 s on 4 vCPUs (Intel Xeon).", "r²SCAN single point, 56 runs: from 8 s to 17 s (both of those: 40 atoms, 16 k-points) on 16 vCPUs (AMD EPYC), summing to 11 min.", "r²SCAN single point, 126 runs: from 12 s (24 atoms, 24 k-points) to 33 s (32 atoms, 24 k-points) on 4 vCPUs (AMD EPYC), summing to 42 min.", "r²SCAN DFPT permittivity and Born charges with their ground state (8 atoms, 245 k-points, further k-points of its own for the field's response): 33 s on 4 vCPUs (AMD EPYC 9R45).", "phono3py and FourPhonon, phonon Boltzmann transport with three-phonon scattering and randomly sampled four-phonon processes, after a fit of force constants to given forces (8 atoms, 1,134 three-phonon q-points): 1.9 min on 16 vCPUs (AMD EPYC).", "Together these used 6.3 vCPU-hours."]}}